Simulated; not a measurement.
{"formula": "Y2Ir2Si2C", "space_group": "C2/m", "property": "plasma frequency and Fermi velocity", "method": {"name": "r²SCAN", "program": "The DFT code and BoltzTraP2 26.3.1", "known_error": "In our tests on 28 metals, its plasma frequencies missed the measured ones by 13% in the median and were mostly too high, most of all in the magnets Fe and FeSn, at 1.7 and 2.6 times the measured."}, "notes": ["BoltzTraP2 interpolated the bands from 466 irreducible k-points. The sums over the Fermi surface are at 300 K, without spin–orbit coupling. The plasma frequency is Drude's, unscreened. All electrons are taken to have one mean free path λ, which isn't calculated. Correlations that make electrons heavier are left out."], "values": {"plasma_frequency_eV": 3.15, "rms_fermi_velocity_1e5_m_per_s": 3.97, "resistivity_times_mean_free_path_1e-16_ohm_m2": 20.7, "lowest_plasma_frequency_eV": 2.37, "highest_plasma_frequency_eV": 3.54, "resistivity_times_mean_free_path_along_best_axis_1e-16_ohm_m2": 15.9, "resistivity_times_mean_free_path_along_worst_axis_1e-16_ohm_m2": 34.7}, "structure": {"cell": {"a": 10.902, "b": 3.989, "c": 6.948, "beta": 129.26}, "sites": [["Y", "4i", 0.432, 0, 0.6984], ["Ir", "4i", 0.2058, 0, 0.0992], ["Si", "4i", 0.1465, 0, 0.686], ["C", "2a", 0, 0, 0]], "relaxed_in": "r²SCAN", "starting_structure": "a calculated one from the Alexandria database"}, "ground_state": {"method": "r²SCAN", "program": "dft", "energy_above_hull_meV_per_atom": 93, "magnetic_order": "none"}, "notes_on_the_results": {"notes": ["The plasma frequency is 3.54 eV at 19° from the normal to the ab plane, 3.41 along b and 2.37 at 19° from a, with a root mean square of 3.15. On their own k-mesh, these sums have 0.40 states per eV and atom at the Fermi level.", "The resistivity times λ is 15.9 × 10⁻¹⁶ Ω m² at 19° from the normal to the ab plane, 18.7 along b and 34.7 at 19° from a, with a harmonic mean of 20.7."]}, "run_times": {"this_property": ["r²SCAN single point with band energies, 3 runs (7 atoms, 360 k-points): from 4 s (bands at 186 k-points) to 22 s (bands at 466 k-points) on 16 vCPUs, summing to 43 s.", "BoltzTraP2, band interpolation and Boltzmann transport, 2 runs (7 atoms, 4 bands): 4 s (186 irreducible k-points) and 4 s (466 irreducible k-points) on 4 vCPUs (Intel Xeon).", "Together these used 12 vCPU-minutes."]}}